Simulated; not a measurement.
{"formula": "Ba2PtAs3", "space_group": "Fmmm", "property": "band gap", "method": {"name": "HSE06, without phonons or spin–orbit coupling, but for the values that name the coupling", "program": "dft", "known_error": "In our tests HSE06 closed several narrow gaps, of up to 0.3 eV, and an optical one of 0.75 eV. A zero can also be false where the real crystal has a lower symmetry."}, "values": {"band_gap_eV": 0.0, "band_gap_with_spin_orbit_eV": 0.0}, "structure": {"cell": {"a": 9.371, "b": 9.346, "c": 14.862}, "sites": [["Ba", "8f", 0.25, 0.25, 0.25], ["Ba", "8h", 0, 0.2352, 0], ["Pt", "8i", 0, 0, 0.3241], ["As", "8i", 0, 0, 0.1629], ["As", "16n", 0.2187, 0, 0.4179]], "relaxed_in": "r²SCAN+rVV10", "starting_structure": "a calculated one from the Alexandria database"}, "ground_state": {"method": "r²SCAN+rVV10", "program": "dft", "energy_above_hull_meV_per_atom": 77, "band_gap_eV": 0.0, "band_gap_with_spin_orbit_eV": 0.0, "magnetic_order": "none"}, "notes_on_the_results": {"notes": ["When HSE06 is made self-consistent with spin–orbit coupling, there is still no gap."]}, "run_times": {"this_property": ["HSE06 single point with band energies (12 atoms, 45 k-points, bands at 7 k-points): 18 s on 16 vCPUs (AMD EPYC).", "r²SCAN+SOC single point with band energies (12 atoms, 75 k-points, with a search for the band edges over many further k-points): 82 s on 16 vCPUs (Intel Xeon).", "HSE06+SOC single point with band energies (12 atoms, 45 k-points, bands at 4 k-points): 5.5 min on 32 vCPUs (Intel Xeon).", "r²SCAN single point (12 atoms, 32 k-points): 13 s on 4 vCPUs (Intel Xeon).", "r²SCAN single point (12 atoms, 288 k-points): 31 s on 16 vCPUs (Intel Xeon).", "r²SCAN single point with band energies (12 atoms, 147 k-points, bands at 110 k-points): 9 s on 16 vCPUs (AMD EPYC).", "Together these used 3.6 vCPU-hours."]}}